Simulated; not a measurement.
{"formula": "Sr2NiMoO6", "space_group": "Fm-3m", "property": "magnetic ground state among collinear orders", "method": {"name": "r²SCAN+U (U = 2.4 eV on Ni and 2.7 eV on Mo)", "program": "dft", "known_error": "On oxides and halides with a U in our tests, it told rightly whether a magnet has a net moment or is an antiferromagnet in 158 of 184, missed measured ordered moments by 0.3 μB on average, and gave an order to 10 of 11 that really have none. Its competing phases and elements may have used one too. Put on one zero, their energies agreed within 0.13 meV per atom in nine of ten, but about one magnetic run in fifty ended in another state."}, "notes": ["The moments are spins alone, and a site's is that within a sphere whose radius is about 0.4 of its atom's shortest bond.", "A measured crystal that otherwise matches it is reported with a distortion to a lower symmetry, which the calculated one lacks.", "A real form can lie above another if it is made at high pressure or temperature. DFT can also misrank two forms, as r²SCAN puts rutile above anatase, and hcp Co above bcc.", "In our tests on oxides of divalent Mn or Ni, the gap in r²SCAN with a U was mostly too narrow, by up to 1.8 eV."], "caution": "Some of these results are doubtful; see the notes after them.", "structure": {"cell": {"a": 7.878}, "sites": [["Sr", "8c", 0.25, 0.25, 0.25], ["Ni", "4a", 0, 0, 0], ["Mo", "4b", 0.5, 0.5, 0.5], ["O", "24e", 0.2579, 0, 0]], "relaxed_in": "r²SCAN+U (U = 2.4 eV on Ni and 2.7 eV on Mo)", "starting_structure": "a calculated one from the Materials Project"}, "values": {"magnetic_order": "antiferromagnetic", "kind_of_order_is_decided_in_this_method": true, "net_moment_μB_per_formula_unit": 0.0, "site_moments_μB": {"Ni": [1.7, -1.7], "O": [0.03, -0.03]}, "list_of_orders": [{"order": "the ground state's order (spins opposed in half of the Ni–Ni pairs at 5.57 Å)", "energy_meV_per_magnetic_atom": -19.3}, {"order": "spins opposed in 2/3 of the Ni–Ni pairs at 5.57 Å", "energy_meV_per_magnetic_atom": -2.7}, {"order": "parallel spins", "energy_meV_per_magnetic_atom": 0}, {"order": "no moments", "energy_meV_per_magnetic_atom": 2309}]}, "measured": ["The measured magnetic order of its Ni atoms is antiferromagnetic, k = (1/2, 0, 1/2), by neutron diffraction, on a powder, at low temperature, for the crystal whose published structure has space group I4/m (Martínez‐Lope et al., European Journal of Inorganic Chemistry, 2003).", "The measured ordered moment of its Ni atoms is 1.88 μB, at 20 K, by neutron diffraction, on a powder, for the crystal whose published structure has space group I4/m (Eriksson et al., Ferroelectrics, 2006).", "A real order can be non-collinear, or repeat over a longer distance than any of the few arrangements that are calculated.", "An ordered moment that is measured by neutrons includes the orbital part, and in an antiferromagnet is lowered by zero-point fluctuations of the spins, while a calculated one is the spin within a sphere."], "ground_state": {"method": "r²SCAN+U", "program": "dft", "energy_above_hull_meV_per_atom": 6}, "notes_on_the_results": {"notes": ["By their coarse meshes of k-points, the list's energies can be several meV off.", "The crystal lies 6 meV per atom above another structure of this formula, a measured one (COD 4031530) in space group I4/m.", "Spins are opposed in half of the Ni–Ni pairs at 5.57 Å and in all at 7.88 Å. The spins form alternating (111) layers, 4.5 Å apart.", "This is the lowest state found from four collinear starts. The list's distances and energies, per Ni, are from rougher runs with fewer k-points, on the structure relaxed from parallel spins. With the full k-points, and relaxed only where that promised a gain, this state lies 19.3 meV per Ni below parallel spins. Relaxing this order promised next to no gain, so its structure is the one to which the parallel start relaxed. In the list, the state at +2309 is a metal."]}}